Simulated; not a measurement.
{"formula": "C5H4MgN2O5", "space_group": "P2_1", "property": "orbital make-up of the electronic states", "method": {"name": "r²SCAN+rVV10, with Löwdin's projections of the states", "program": "our DFT code", "known_error": "In our tests on 61 crystals, our DFT code and VASP agreed within 0.05 eV on a centre and 1 point on a share nine times in ten, but another choice of orbitals often changes a share by 10 to 60% of itself, and typically moves a centre by 0.1 eV, or by 0.3 for an early metal's d and 0.7 for a metal's p."}, "notes": ["Our DFT code projects the states on free atoms' orbitals, made orthogonal by Löwdin's method, and our own script averages over energy, so counts and shares are approximate.", "A shell's centre is the mean energy of the middle 80% of its filled states, over all its element's atoms, and its marks are the means around their 10% and 90% points. Its count includes its share of the bonds, so a formally empty shell has one too.", "Energies are from the valence-band top, and states are counted down to −12 eV. A shell may have gaps between its marks, so its centre is a mean and needn't be a level. Weight in a distant band can pull a mark far out, and the centre too.", "The shares of the highest filled and the lowest empty state are means over any states that are degenerate with them. Those within 0.3 eV can differ, since a flatter band nearby can outweigh that state.", "The rest of the states lies in shells that aren't named, such as most elements' outer s, or in no orbital, as between the atoms. Most metals' empty p shells aren't projected on, so their neighbours' counts and shares take in part of that weight.", "The remaining notes are on the crystal's structure and ground state.", "The gap in r²SCAN+rVV10 is typically 20 to 30% too narrow, by our tests."], "caution": "Some of these results are doubtful; see the notes after them.", "values": {"filled_shells": {"C 2p": {"electrons_per_atom": 2.3, "centre_eV": -5.53, "lower_mark_eV": -10.4, "upper_mark_eV": -0.5}, "O 2p": {"electrons_per_atom": 4.9, "centre_eV": -3.33, "lower_mark_eV": -7.3, "upper_mark_eV": -0.9}, "N 2p": {"electrons_per_atom": 3.7, "centre_eV": -4.79, "lower_mark_eV": -10.2, "upper_mark_eV": -1.3}, "H 1s": {"electrons_per_atom": 0.5, "centre_eV": -7.24, "lower_mark_eV": -10.1, "upper_mark_eV": -4.4}}, "shares_within_0.3_eV_of_the_valence_band_top_percent": {"C 2p": 70, "O 2p": 23, "N 2p": 6, "the rest": 1}, "shares_within_0.3_eV_of_the_conduction_band_bottom_percent": {"C 2p": 55, "O 2p": 28, "N 2p": 12, "H 1s": 1, "the rest": 4}, "shares_of_the_highest_filled_state_percent": {"C 2p": 70, "O 2p": 23, "N 2p": 6, "the rest": 1}, "shares_of_the_lowest_empty_state_percent": {"C 2p": 55, "O 2p": 28, "N 2p": 12, "H 1s": 1, "the rest": 5}}, "structure": {"cell": {"a": 7.001, "b": 7.41, "c": 7.285, "beta": 118.68}, "sites": [["Mg", "2a", 0.21, 0.0005, 0.3425], ["C", "2a", 0.0596, 0.6748, 0.058], ["C", "2a", 0.1274, 0.2858, 0.6001], ["C", "2a", 0.1581, 0.1817, 0.9588], ["C", "2a", 0.2343, 0.2272, 0.8213], ["C", "2a", 0.5046, 0.1403, 0.1237], ["O", "2a", 0.0423, 0.8784, 0.4714], ["O", "2a", 0.0755, 0.5901, 0.9172], ["O", "2a", 0.2218, 0.2389, 0.4959], ["O", "2a", 0.2211, 0.7524, 0.2102], ["O", "2a", 0.4805, 0.4618, 0.4262], ["N", "2a", 0.3282, 0.1251, 0.1444], ["N", "2a", 0.454, 0.1976, 0.9305], ["H", "2a", 0.3299, 0.6165, 0.7572], ["H", "2a", 0.3782, 0.3796, 0.4396], ["H", "2a", 0.3976, 0.5701, 0.3582], ["H", "2a", 0.4363, 0.7191, 0.1228]], "relaxed_in": "r²SCAN+rVV10", "starting_structure": "a measured one from the Crystallography Open Database"}, "ground_state": {"method": "r²SCAN+rVV10", "program": "our DFT code", "energy_above_hull_meV_per_atom": 123, "magnetic_order": "none"}, "notes_on_the_results": {"notes": ["What a shell has below the lowest energy that is counted, as in the 2s bands of N, O and F, is left out, so its count can be short. That limit may run through a band here, so the marks and centres of C 2p, N 2p and H 1s may depend on it."]}, "run_times": {"this_property": ["Our DFT code, r²SCAN+rVV10 single point with density of states (34 atoms, 4×4×4 k-mesh, 648-point k-mesh for the density of states): 98 s on 16 vCPUs (AMD EPYC)."]}}